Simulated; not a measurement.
{"formula": "CuSbSe2", "space_group": "Pnma", "property": "quasiparticle band gap", "method": {"name": "G₀W₀ from r²SCAN with the DFT code's correction for the incomplete basis, without phonons or spin–orbit coupling, but for the values that name the coupling", "program": "The DFT code, with the basis correction from", "known_error": "In our tests on 40 compounds of Cu, G₀W₀ from r²SCAN with the basis correction and the self-energy's diagonal alone missed 26 measured band gaps by 0.3 eV on average (by 14% in the median) and by 0.8 at worst, and was too wide in 6 and too narrow in 20. It lay from 0.19 eV below to 0.78 eV above the 14 measured optical gaps, which excitons can lower, and differed from them by 7% in the median. Spin–orbit coupling was included in those tests."}, "notes": ["For the gap with spin–orbit coupling, each band edge is moved as the coupling moves it in r²SCAN.", "Coordinates of k are in the reciprocal axes of the conventional cell."], "values": {"band_gap_eV": 1.21, "gap_type": "indirect, but nearly direct", "valence_top_at": "zone-boundary point k = (0, 0, 0.5)", "conduction_bottom_at": "near k = (0.5, 0.45, 0.5)", "least_direct_gap_eV": 1.26, "least_direct_gap_at": "near k = (0.14, 0, 0)", "numerical_error_eV": 0.26, "quasiparticle_weight_at_valence_top": null, "quasiparticle_weight_at_conduction_bottom": 0.76, "gap_between_the_same_states_in_r²SCAN_eV": null, "gap_between_the_same_states_with_bare_exchange_eV": null, "band_gap_with_spin_orbit_eV": 1.17, "conduction_bottom_with_spin_orbit_at": "near k = (0.14, 0, 0)", "least_direct_gap_with_spin_orbit_eV": 1.2}, "measured": ["Measured: band gap 1.09 eV (approximate value).", "Measured: band gap 1.09 eV.", "Measured: optical gap 1.04 eV (taken as an indirect gap, at an unstated temperature, by diffuse reflectance, on a powder)."], "structure": {"cell": {"a": 6.347, "b": 3.969, "c": 14.923}, "sites": [["Cu", "4c", 0.2462, 0.25, 0.1716], ["Sb", "4c", 0.2749, 0.25, 0.9404], ["Se", "4c", 0.1213, 0.25, 0.3236], ["Se", "4c", 0.3756, 0.25, 0.5972]], "relaxed_in": "r²SCAN+rVV10", "starting_structure": "a calculated one from the Materials Project"}, "ground_state": {"method": "r²SCAN+rVV10", "program": "dft", "energy_above_hull_meV_per_atom": 0, "band_gap_eV": 0.71, "band_gap_with_spin_orbit_eV": 0.67, "magnetic_order": "none"}, "notes_on_the_results": {"notes": ["G₀W₀ starts from r²SCAN without rVV10, whose gap on this structure is 0.72 eV.", "Other k-points, in another valley or along a flat band, lie so near an edge in energy that whether the gap is direct is too close to tell. Taken at face value, the valence band is 0.03 eV lower at a point near k = (0.14, 0, 0) than at the zone-boundary point k = (0, 0, 0.5), and the conduction band is 0.02 eV higher at a point near k = (0.15, 0, 0) than at a point near k = (0.5, 0.45, 0.5).", "On 18 k-points, with the screening and the empty bands cut off at 100 eV, G₀W₀'s gap is an unconverged 0.79 eV at the final edges' k-points. Extrapolating the mesh, from 8 and 18 points, changes that by +0.06 eV. The DFT code's own correction for the incomplete basis, taken from two further runs on that finer mesh, one without it and one with it and with the program's own choice of bands and screening cutoff, changes it by +0.35 eV. An edge lies between the mesh's points, where the correction is interpolated. The numerical error is about ±0.26 eV, mostly from the basis. The basis's share of that error isn't measured for this crystal, but is taken as 40% of the correction, and at least 0.25 eV.", "The correction brings another state to the valence top, which lies between the mesh's points, so its weight Z and the gaps between the same states aren't given.", "The compact d levels of Cu converge very slowly with the basis in GW, so where they form a band edge, the gap rests on the DFT code's correction for that basis, and may be off by a few tenths of an eV.", "As is usual, this G₀W₀ takes only the self-energy's diagonal, and linearises the quasiparticle equation. The weights Z are from the runs without the basis correction.", "The DFT code gives the quasiparticle levels and their correction for the basis, and our own scripts extrapolate them in k-points and interpolate them onto a denser mesh of k-points."]}, "run_times": {"this_property": ["G₀W₀@r²SCAN quasiparticle energies with their ground state (16 atoms, 8 k-points, 986 bands, 100 eV screening cutoff): 52 s on 4 vCPUs (AMD EPYC).", "G₀W₀@r²SCAN quasiparticle energies with their ground state (16 atoms, 18 k-points, 986 bands, 100 eV screening cutoff): 79 s on 16 vCPUs (Intel Xeon).", "r²SCAN+rVV10 single point with band energies (16 atoms, 72 k-points, bands at 8 k-points): 6 s on 16 vCPUs (AMD EPYC).", "r²SCAN+rVV10 single point with band energies (16 atoms, 72 k-points, bands at 4 k-points): 27 s on 4 vCPUs (Intel Xeon).", "G₀W₀@r²SCAN quasiparticle energies without the basis correction, with their ground state (16 atoms, 18 k-points, 986 bands, 100 eV screening cutoff): 2.0 min on 4 vCPUs (Intel Xeon).", "G₀W₀@r²SCAN quasiparticle energies with the basis correction, with their ground state (16 atoms, 18 k-points, 641 bands, 100 eV screening cutoff): 1.8 min on 4 vCPUs (Intel Xeon).", "r²SCAN single point, 2 runs (16 atoms): 11 s (24 k-points) and 31 s (112 k-points) on 4 vCPUs (AMD EPYC).", "r²SCAN single point with band energies, 3 runs (16 atoms, 72 k-points): from 9 s (bands at 32 k-points) to 17 s (bands at 95 k-points) on 16 vCPUs (AMD EPYC), summing to 36 s.", "r²SCAN single point with band energies (16 atoms, 72 k-points, bands at 6 k-points): 22 s on 4 vCPUs (AMD EPYC).", "r²SCAN+SOC single point with band energies (16 atoms, 48 k-points, with a search for the band edges over many further k-points): 42 s on 16 vCPUs (Intel Xeon).", "r²SCAN single point with band energies (16 atoms, 72 k-points, bands at 4 k-points): 43 s on 4 vCPUs (Intel Xeon).", "Together these used 71 vCPU-minutes."]}}